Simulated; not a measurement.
{"formula": "Ba2SnSe2S2", "space_group": "P2_1/m", "property": "large polarons", "method": {"name": "r²SCAN+rVV10, by Fröhlich's model and Feynman's solution of it, from the band masses, the Born charges and the vibrations at Γ, with the response to a field in r²SCAN", "program": "dft", "known_error": "In our tests on six simple semiconductors and halides, the electrons' coupling lay within 20% of the value that follows from measurements in five (listed by Devreese, arXiv:cond-mat/0004497) and was half of it in CuCl (whose measured phonon we took from memory), and holes, edges of d or f bands and compounds of Pb, Bi or Po weren't tested."}, "notes": ["Spin–orbit coupling is left out. Where an edge is made of the levels of Sn or Se, other than s levels, it can change that carrier's mass severalfold, and the other values change with the mass.", "Masses are in electron masses, at the polar phonons' energy from each band edge, and α is the Fröhlich coupling. The model leaves out short-range forces, which can trap a carrier whatever its α.", "The remaining notes are on the crystal's structure and ground state.", "The gap in r²SCAN+rVV10 is typically 20 to 30% too narrow, by our tests."], "caution": "Some of these results are doubtful; see the notes after them.", "structure": {"cell": {"a": 7.283, "b": 6.977, "c": 8.894, "beta": 108.18}, "sites": [["Ba", "2e", 0.2187, 0.25, 0.0555], ["Ba", "2e", 0.2428, 0.25, 0.5591], ["Sn", "2e", 0.7717, 0.25, 0.197], ["Se", "2e", 0.587, 0.25, 0.3917], ["Se", "2e", 0.5947, 0.25, 0.906], ["S", "4f", 0.0025, 0.0096, 0.7434]], "relaxed_in": "r²SCAN+rVV10", "starting_structure": "a guess, made by putting other elements into another crystal's structure, and relaxing or resizing it with learned potentials"}, "values": {"electron_frohlich_coupling": null, "electron_polaron_binding_meV": null, "electron_polaron_mass_m_e": null, "hole_frohlich_coupling": null, "hole_polaron_binding_meV": null, "hole_polaron_mass_m_e": null, "mean_longitudinal_polar_phonon_meV": null}, "ground_state": {"method": "r²SCAN+rVV10", "program": "dft", "energy_above_hull_meV_per_atom": 0, "magnetic_order": "none"}, "notes_on_the_results": {"notes": ["A polar vibration is so soft that the coupling depends on small errors in the forces. The lowest polar one lies at 34 cm⁻¹, and its kinetic energy is 66% Se and 29% Ba. Adding (2.5 meV)² to the square of each vibration's energy changes the coupling by more than our limit of 8%.", "ε∞ is 5.08 and ε₀ is 15.2, and 1/ε∞ − 1/ε₀, as a mean over directions, is 0.127. The longitudinal polar modes that screen most lie between 6 and 34 meV. One mean stands for them only roughly. Of all this, only ε∞ counts as a value.", "Electrons, at Γ: the conductivity mass is 0.41, and α uses ⟨√m⟩² = 0.43. Summed over the polar modes, α is 2.52, and with a mean phonon of 17 meV the length √(ħ/2mω) is 23.1 Å. The polaron is bound by 43.3 meV, and its mass is 0.71. None of these numbers for the electrons counts as a value, since they rest on that soft vibration.", "Holes, at Γ: the conductivity mass is 0.58, and α uses ⟨√m⟩² = 0.80. Summed over the polar modes, α is 3.18, and with a mean phonon of 18 meV the length √(ħ/2mω) is 16.5 Å. The polaron is bound by 58.2 meV, and its mass is 2.3. With the band's anisotropy, the coupling is taken to add to the polaron's mass as α = 5.03 would in a round band. By direction and band, the masses run from about 0.23 to 2.1 or more, so one mass stands for them only roughly. None of these numbers for the holes counts as a value, since they rest on that soft vibration."]}, "run_times": {"this_property": ["r²SCAN+rVV10 finite-difference Γ-point phonons with their ground state (14 atoms, 36 k-points): 2.1 min on 16 vCPUs (AMD EPYC).", "r²SCAN DFPT permittivity and Born charges with their ground state (14 atoms, 36 k-points, further k-points of its own for the field's response): 81 s on 16 vCPUs (AMD EPYC).", "r²SCAN+rVV10 single point with band energies (14 atoms, 24 k-points, bands at 105 k-points): 22 s on 16 vCPUs (AMD EPYC).", "r²SCAN+rVV10 single point with band energies, 2 runs (14 atoms, 24 k-points): 15 s (bands at 6 k-points) and 18 s (bands at 10 k-points) on 4 vCPUs (AMD EPYC).", "Together these used 63 vCPU-minutes."]}}